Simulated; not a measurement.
{"formula": "MoN2", "space_group": "P6_3/mmc", "property": "Bader charges", "method": {"name": "r²SCAN, with Bader's analysis of the density", "program": "our DFT code", "known_error": "In our tests on over 100 crystals, our DFT code's and VASP's mean charges of an element differed by 0.01 e in the median, and by about 0.3 e at most, in perchlorates, where our DFT code's match a calculation with all the electrons."}, "notes": ["A Bader charge is not an oxidation state: in a salt it's usually smaller, and in an alloy it also counts how the atoms share the space.", "Our own script averages the atoms' charges, and gives any maximum of the density on a bond between two like atoms of a non-metal or metalloid to those atoms.", "The remaining notes are on the crystal's structure and ground state.", "The gap in r²SCAN is typically 20 to 30% too narrow, by our tests."], "structure": {"cell": {"a": 2.912, "c": 7.715}, "sites": [["Mo", "2c", "1/3", "2/3", 0.25], ["N", "4e", 0, 0, 0.0893]], "relaxed_in": "r²SCAN", "starting_structure": "a calculated one from the Open Quantum Materials Database"}, "values": {"mean_charges_e": {"Mo": 1.7, "N": -0.85}, "mean_basin_volumes_Å3": {"Mo": 10.8, "N": 8.8}}, "ground_state": {"method": "r²SCAN", "program": "our DFT code", "energy_above_hull_meV_per_atom": 32, "magnetic_order": "none"}, "run_times": {"this_property": ["Our DFT code, r²SCAN single point with Bader charges (6 atoms, 845 k-points): 5 s on 4 vCPUs (AMD EPYC)."]}}